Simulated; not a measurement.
{"formula": "In2Ti2O7", "space_group": "C2/m", "property": "effective masses", "method": {"name": "r²SCAN without spin–orbit coupling or phonons, as the bare bands' conductivity masses, averaged over each edge's carriers at 300 K", "program": "The DFT code and BoltzTraP2 26.3.1", "known_error": "In our tests against HSE06 with spin–orbit coupling, r²SCAN's mean masses were 8% off for the electrons of 12 semiconductors and 13% off for the holes of nine, which were mostly too light."}, "notes": ["A carrier's mass is the harmonic mean over directions.", "The distance to the next band is the least at one k-point, among the states within 0.1 eV of the edge.", "The remaining notes are on the crystal's structure and ground state.", "In a wide-gap oxide of Ti, V, Nb, Ta, Mo or W, the gap in r²SCAN is typically 0 to 15% below the measured edge of absorption, by our tests."], "structure": {"cell": {"a": 6.493, "b": 9.065, "c": 5.208, "beta": 100.72}, "sites": [["In", "4g", 0, 0.3117, 0], ["Ti", "4i", 0.2501, 0, 0.3994], ["O", "2c", 0, 0, 0.5], ["O", "4i", 0.429, 0, 0.7272], ["O", "8j", 0.2322, 0.1699, 0.2062]], "relaxed_in": "r²SCAN", "starting_structure": "a calculated one, made by putting other elements into a structure from the Materials Project or the Crystallography Open Database and relaxing it with the learned potential PET-OMat"}, "values": {"electron_mass_mₑ": 1.5, "electron_masses_by_direction_mₑ": {"at 27° from a": 0.83, "at 27° from the normal to the ab plane": 1.6, "along b": 5.5}, "electron_density_of_states_mass_mₑ": 2.7, "effective_density_of_conduction_states_at_300_K_per_cm3": 1.1e+20, "conduction_bottom_at": "Γ", "distance_to_the_next_conduction_band_eV": 0.34, "hole_mass_mₑ": 2.5, "hole_masses_by_direction_mₑ": {"at 18° from a": 1.7, "along b": 3.0, "at 18° from the normal to the ab plane": 3.5}, "hole_density_of_states_mass_mₑ": 6.5, "effective_density_of_valence_states_at_300_K_per_cm3": 4.2e+20, "valence_top_at": "Γ", "distance_to_the_next_valence_band_eV": 0.05}, "ground_state": {"method": "r²SCAN", "program": "dft", "energy_above_hull_meV_per_atom": 33, "magnetic_order": "none"}, "run_times": {"this_property": ["r²SCAN single point with band energies, 2 runs (11 atoms, 64 k-points): 6 s (bands at 1 k-point) and 10 s (bands at 109 k-points) on 4 vCPUs (AMD EPYC).", "r²SCAN single point with band energies, 4 runs (11 atoms, 64 k-points): from 6 s (bands at 297 k-points) to 7 s (bands at 320 k-points) on 16 vCPUs (AMD EPYC), summing to 26 s.", "BoltzTraP2, band interpolation and Boltzmann transport (11 atoms, 6 bands, 631 irreducible k-points): 9 s on 4 vCPUs (Intel Xeon).", "Together these used 8.6 vCPU-minutes."]}}